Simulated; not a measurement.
{"formula": "Cu5Ga3", "space_group": "Cmmm", "property": "relaxed structure and formation energy", "method": {"name": "r²SCAN", "program": "dft", "known_error": "On alloys and other crystals with few anions or none in our tests, it missed measured formation enthalpies by 0.05 eV per atom and volumes by 1.5% on average. Its competing phases and elements may have used any of our builds. Put on one zero, their energies agreed within 0.13 meV per atom in nine of ten, but about one magnetic run in fifty ended in another state."}, "notes": ["A learned potential took the relaxation's first steps, and DFT finished it. No distortion of lower symmetry was looked for, except any that an order of spins or orbitals brings, so the crystal may be unstable against one.", "The hull is built from a list of measured and predicted phases of these elements, in the same method. Most of those were relaxed by a learned potential and then loosely by DFT, which in a few left the potential's cell as it was.", "In our tests the cohesive energies of 22 transition metals missed by 0.4 eV per atom on average, and a compound carries its elements' errors in proportion.", "The states at the Fermi level are averaged over about 0.1 eV.", "A label such as Cu1 counts that element's sites, in the structure's order.", "The formation energy is relative to fcc Cu and α-Ga."], "structure": {"cell": {"a": 7.175, "b": 7.525, "c": 3.753}, "sites": [["Cu", "2a", 0, 0, 0], ["Cu", "4e", 0.25, 0.25, 0], ["Cu", "4h", 0.26, 0, 0.5], ["Ga", "2b", 0.5, 0, 0], ["Ga", "4j", 0, 0.2303, 0.5]], "relaxed_in": "r²SCAN", "before_relaxation": {"source": "a calculated one from the Alexandria database", "space_group": "Cmmm", "cell": {"a": 7.19, "b": 7.7, "c": 3.83}, "sites": [["Cu", "2a", 0, 0, 0], ["Cu", "4e", 0.25, 0.25, 0], ["Cu", "4h", 0.2604, 0, 0.5], ["Ga", "2b", 0.5, 0, 0], ["Ga", "4j", 0, 0.2305, 0.5]]}}, "values": {"formation_energy_eV_per_atom": -0.063, "energy_above_hull_meV_per_atom": 57, "cohesive_energy_eV_per_atom": 3.56, "band_gap_eV": 0.0, "states_at_fermi_level_per_eV_per_atom": 0.27, "unenhanced_sommerfeld_coefficient_mJ_per_K2_per_mol_of_atoms": 0.63, "density_g_per_cm3": 8.64, "volume_Å3_per_atom": 12.66, "magnetic_order": "none", "dimensions_of_bonding": 3, "is_polar": false, "nearest_neighbours_Å": {"Cu–Ga": 2.55, "Cu–Cu": 2.6}, "neighbours": {"Cu1": "4 Ga at 2.55 Å and 8 Cu (4 at 2.60 and 4 at 2.65 Å) [cuboctahedron]", "Cu2": "6 Cu (2 at 2.60 and 4 at 2.66 Å) and 6 Ga at 2.60 Å [cuboctahedron]", "Cu3": "6 Ga (4 at 2.55 and 2 at 2.66 Å) and 6 Cu (2 at 2.65 and 4 at 2.66 Å) [cuboctahedron]", "Ga1": "8 Cu (4 at 2.55 and 4 at 2.60 Å) and 4 Ga at 2.76 Å [cuboctahedron]", "Ga2": "10 Cu (4 at 2.55, 4 at 2.60 and 2 at 2.66 Å) and 2 Ga at 2.76 Å [cuboctahedron]"}, "lowest_mixture_of_other_formulas": [{"formula": "Cu10Ga7", "space_group": "C2/m", "share_of_atoms": 0.647, "formation_energy_eV_per_atom": -0.121, "structure_is_by_analogy": true}, {"formula": "Cu9Ga4", "space_group": "P-43m", "share_of_atoms": 0.353, "formation_energy_eV_per_atom": -0.118, "structure_is_from": "the Materials Project"}], "energy_above_that_mixture_meV_per_atom": 57}, "notes_on_the_results": {"notes": ["Another structure of this formula, one from Alexandria in space group Cmcm, lies 3 meV per atom below the crystal, which counts as a tie, and has nearly the same volume.", "No lower state came from starting with parallel spins."]}, "run_times": {"relaxation_and_ground_state": ["The learned potential PET-MAD, first guess at the structure, which DFT may not use (8 atoms): 20 s on 4 vCPUs (AMD EPYC).", "r²SCAN single point, 5 runs (8 atoms): from 7 s (300 k-points, light settings) to 23 s (300 k-points, spin-polarised, light settings) on 4 vCPUs (Intel Xeon), summing to 71 s.", "r²SCAN relaxation, 2 runs (8 atoms, 7 steps): 5 s (360 k-points) and 15 s (900 k-points) on 16 vCPUs.", "r²SCAN single point with band energies (8 atoms, 448 k-points, bands at 347 k-points): 6 s on 16 vCPUs (AMD EPYC).", "Together these used 13 vCPU-minutes."]}}